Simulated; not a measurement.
{"formula": "La3Pt2Ga9", "space_group": "Immm", "property": "relaxed structure and formation energy", "method": {"name": "r²SCAN", "program": "dft", "known_error": "On alloys and other crystals with few anions or none in our tests, it missed measured formation enthalpies by 0.05 eV per atom and volumes by 1.5% on average. Its competing phases and elements may have used any of our builds. Put on one zero, their energies agreed within 0.13 meV per atom in nine of ten, but about one magnetic run in fifty ended in another state."}, "notes": ["A learned potential took the relaxation's first steps, and DFT finished it. No distortion of lower symmetry was looked for, except any that an order of spins or orbitals brings, so the crystal may be unstable against one.", "The values with spin–orbit coupling rest on a further run, with no atom moved. All the others leave it out.", "The hull is built from a list of measured and predicted phases of these elements, in the same method. Most of those were relaxed by a learned potential and then loosely by DFT, which in a few left the potential's cell as it was.", "In our tests the cohesive energies of 22 transition metals missed by 0.4 eV per atom on average, and a compound carries its elements' errors in proportion.", "The states at the Fermi level are averaged over about 0.1 eV.", "A label such as La1 counts that element's sites, in the structure's order.", "The formation energy is relative to double hcp La, fcc Pt and α-Ga.", "Our list of phases has no other structure of this formula, so none was compared."], "structure": {"cell": {"a": 4.339, "b": 10.156, "c": 12.645}, "sites": [["La", "2a", 0, 0, 0], ["La", "4i", 0, 0, 0.3216], ["Pt", "4h", 0, 0.2313, 0.5], ["Ga", "2d", 0.5, 0, 0.5], ["Ga", "8l", 0, 0.2761, 0.1273], ["Ga", "8l", 0, 0.3701, 0.3313]], "relaxed_in": "r²SCAN", "before_relaxation": {"source": "a calculated one from the Alexandria database", "space_group": "Immm", "cell": {"a": 4.381, "b": 10.175, "c": 12.708}, "sites": [["La", "2a", 0, 0, 0], ["La", "4i", 0, 0, 0.3209], ["Pt", "4h", 0, 0.228, 0.5], ["Ga", "2d", 0.5, 0, 0.5], ["Ga", "8l", 0, 0.2755, 0.1278], ["Ga", "8l", 0, 0.3704, 0.3315]]}}, "values": {"formation_energy_eV_per_atom": -0.766, "energy_above_hull_meV_per_atom": 90, "cohesive_energy_eV_per_atom": 4.24, "band_gap_eV": 0.0, "states_at_fermi_level_per_eV_per_atom": 0.34, "unenhanced_sommerfeld_coefficient_mJ_per_K2_per_mol_of_atoms": 0.8, "density_g_per_cm3": 8.55, "volume_Å3_per_atom": 19.9, "magnetic_order": "none", "formation_energy_with_spin_orbit_eV_per_atom": -0.76, "band_gap_with_spin_orbit_eV": 0.0, "states_at_fermi_level_with_spin_orbit_per_eV_per_atom": 0.34, "dimensions_of_bonding": 3, "is_polar": false, "nearest_neighbours_Å": {"Pt–Ga": 2.56, "Ga–Ga": 2.64, "La–Ga": 3.13}, "neighbours": {"La1": "12 Ga (4 at 3.23 and 8 at 3.32 Å) and 4 Pt at 3.49 Å", "La2": "14 Ga (10 at 3.13 to 3.21 and 4 at 3.73 to 3.76 Å) and 2 Pt at 3.26 Å", "Pt": "8 Ga (2 at 2.56, 4 at 2.70 and 2 at 3.20 Å) and 4 La (2 at 3.26 and 2 at 3.49 Å)", "Ga1": "4 Ga at 2.79 Å, 4 La at 3.13 Å and 4 Pt at 3.20 Å [distorted cuboctahedron]", "Ga2": "4 Ga (2 at 2.68, 1 at 2.75 and 1 at 2.79 Å), 2 Pt at 2.70 Å and 4 La (2 at 3.21, 1 at 3.23 and 1 at 3.73 Å) [1 more Ga at 3.22 Å]", "Ga3": "1 Pt at 2.56 Å, 4 Ga (1 at 2.64, 2 at 2.68 and 1 at 2.75 Å) and 4 La (2 at 3.19 and 2 at 3.32 Å)"}, "lowest_mixture_of_other_formulas": [{"formula": "LaPtGa3", "space_group": "Cmcm", "share_of_atoms": 0.625, "formation_energy_eV_per_atom": -0.922, "structure_is_by_analogy": true}, {"formula": "La3Ga8", "space_group": "Immm", "share_of_atoms": 0.196, "formation_energy_eV_per_atom": -0.727, "structure_is_from": "Alexandria"}, {"formula": "La2PtGa7", "space_group": "P4mm", "share_of_atoms": 0.179, "formation_energy_eV_per_atom": -0.766, "structure_is_by_analogy": true}], "energy_above_that_mixture_meV_per_atom": 90}, "notes_on_the_results": {"notes": ["No lower state came from starting with parallel or opposed spins."]}, "run_times": {"relaxation_and_ground_state": ["The learned potential PET-MAD, first guess at the structure, which DFT may not use (14 atoms): 9 s on 4 vCPUs (Intel Xeon).", "r²SCAN single point, 4 runs (14 atoms): from 7 s (135 k-points, light settings) to 13 s (40 k-points, spin-polarised) on 4 vCPUs, summing to 39 s.", "r²SCAN single point, 10 runs: from 6 s (14 atoms, 135 k-points, spin-polarised, light settings) to 42 s (28 atoms, 72 k-points, spin-polarised, light settings) on 16 vCPUs, summing to 2.7 min.", "r²SCAN relaxation (14 atoms, 135 k-points, 6 steps): 17 s on 16 vCPUs (Intel Xeon).", "r²SCAN single point with band energies (14 atoms, 160 k-points, bands at 135 k-points): 22 s on 16 vCPUs (Intel Xeon).", "r²SCAN single point with density of states (14 atoms, 81 k-points, 648-point k-mesh for the density of states): 17 s on 16 vCPUs (Intel Xeon).", "r²SCAN+SOC single point with density of states (14 atoms, 81 k-points, 648-point k-mesh for the density of states): 25 s on 16 vCPUs (AMD EPYC).", "Together these used 69 vCPU-minutes."]}}